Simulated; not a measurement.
{"series": "S in place of Co at the interfaces of CoSi2 (fluorite)", "what_changes": "the other material or the faces that meet", "about": "These values are gathered from the members' own records, and the series may have further members that aren't given here. A pair of members is compared in the methods that have both. The methods disagree on it if two put it in opposite orders, each by more than any stated margin, and it's otherwise too close to tell if one is within that margin. Signs are counted likewise. A percentage is null where the mean size is within the margin. Agreement between methods doesn't show that they're right.", "quantities": [{"quantity": "segregation energy, in eV: the guest's lowest form at the interface less its lowest in the bulk, so negative where it's bound"}, {"quantity": "change in the ideal work of separation, in eV for each guest, when the interface is parted into two free faces, with the guest on the face of the wire", "methods_and_checks": [{"for": ["coincidence interface of Si-terminated CoSi2(111) with two sheets of graphene"], "about": "r²SCAN+rVV10 relaxations, from a learned potential's search, with the other methods as single points on those structures, scaled to their own lattices. They're at 0 K, with one guest in a small periodic cell. A guest is kept to its named sort of site, in the bulk too, though it may prefer another. In our tests on 6 cases at interfaces, twice the area moved the lowest segregation energy by 0.04 eV on average (8% of the mean size, and at most 0.11 eV), and the change in the work of separation by 0.07 eV on average (8% of the mean size, and at most 0.18 eV). Harder searches on other potentials found a form over 0.05 eV lower, in the bulk or at the interface, in none of 20 random cases, and on the faces in 4 of 20. None of those tests had a compound wire or SiO2. This sort missed its lab check, of the sign of a guest's effect on adhesion. With the guest in the lowest form that counted on either face, r²SCAN (in some cases r²SCAN+rVV10) had the right sign in 12 of 13 cases where it lowers a measured adhesion, and in 6 of 11 where it raises one (3 of 11 before we found values on oxides' faces unsound, and stopped counting them). With the guest kept on the wire's face those were 9 of 13 and 9 of 11. Most of the measurements are loose, and a bare face can be far more reactive than a real one."}, {"for": ["coincidence interface of Si-terminated CoSi2(111) with Si-terminated 3C-SiC(111)", "coincidence interface of Si-terminated CoSi2(111) with β-Si3N4(0001)", "coincidence interface of Si-terminated CoSi2(111) with N-terminated WC-type TaN(0001)", "coincidence interface of Si-terminated CoSi2(111) with N-terminated wurtzite AlN(000-1)", "coincidence interface of Si-terminated CoSi2(111) with Ru(0001)", "coincidence interface of Si-terminated CoSi2(111) with Ta-terminated WC-type TaN(0001)", "coincidence interface of Si-terminated CoSi2(111) with bcc Ta(110)", "coincidence interface of Si-terminated CoSi2(111) with Ti(0001)"], "about": "r²SCAN relaxations, from a learned potential's search, with the other methods as single points on those structures, scaled to their own lattices. They're at 0 K, with one guest in a small periodic cell. A guest is kept to its named sort of site, in the bulk too, though it may prefer another. In our tests on 6 cases at interfaces, twice the area moved the lowest segregation energy by 0.04 eV on average (8% of the mean size, and at most 0.11 eV), and the change in the work of separation by 0.07 eV on average (8% of the mean size, and at most 0.18 eV). Harder searches on other potentials found a form over 0.05 eV lower, in the bulk or at the interface, in none of 20 random cases, and on the faces in 4 of 20. None of those tests had a compound wire or SiO2. This sort missed its lab check, of the sign of a guest's effect on adhesion. With the guest in the lowest form that counted on either face, r²SCAN (in some cases r²SCAN+rVV10) had the right sign in 12 of 13 cases where it lowers a measured adhesion, and in 6 of 11 where it raises one (3 of 11 before we found values on oxides' faces unsound, and stopped counting them). With the guest kept on the wire's face those were 9 of 13 and 9 of 11. Most of the measurements are loose, and a bare face can be far more reactive than a real one."}], "members": [{"member": "coincidence interface of Si-terminated CoSi2(111) with two sheets of graphene", "r²SCAN+rVV10": -0.45, "rev-vdW-DF2": -0.38, "RPBE+D4": -0.39}, {"member": "coincidence interface of Si-terminated CoSi2(111) with Si-terminated 3C-SiC(111)", "note": "In r²SCAN, PBEsol and RPBE, on the faces, the cell without the guest is magnetic, and the guest can change its moments.", "r²SCAN": -1.81, "PBEsol": -1.61, "RPBE": -1.63}, {"member": "coincidence interface of Si-terminated CoSi2(111) with β-Si3N4(0001)", "note": "This cell is only 7.5 Å wide, so its energies depend on the coverage. So its faces are metastable, and the value of a guest that disturbs them is unsure by up to about 0.8 eV. ", "r²SCAN": -1.0, "PBEsol": -0.91, "RPBE": -1.0}, {"member": "coincidence interface of Si-terminated CoSi2(111) with N-terminated WC-type TaN(0001)", "note": "The clean CoSi2 parts more easily within itself, so this isn't where the joint would break, and its own atoms may also gain by staying on the other face. So its faces are metastable, and the value of a guest that disturbs them is unsure by up to about 1.6 eV.", "r²SCAN": -1.19, "PBEsol": -1.07, "RPBE": -1.2}, {"member": "coincidence interface of Si-terminated CoSi2(111) with N-terminated wurtzite AlN(000-1)", "note": "In r²SCAN, PBEsol and RPBE, on the faces, the cell without the guest is magnetic, and the guest can change its moments. The clean CoSi2 parts more easily within itself, so this isn't where the joint would break, and its own atoms may also gain by staying on the other face.", "r²SCAN": -1.56, "PBEsol": -1.75, "RPBE": -1.43}, {"member": "coincidence interface of Si-terminated CoSi2(111) with Ru(0001)", "note": "The clean CoSi2 parts more easily within itself, so this isn't where the joint would break, and its own atoms may also gain by staying on the other face.", "r²SCAN": -1.92, "PBEsol": -1.75, "RPBE": -1.71}, {"member": "coincidence interface of Si-terminated CoSi2(111) with Ta-terminated WC-type TaN(0001)", "note": "The clean CoSi2 parts more easily within itself, so this isn't where the joint would break, and its own atoms may also gain by staying on the other face.", "r²SCAN": -2.24, "PBEsol": -1.82, "RPBE": -1.95}, {"member": "coincidence interface of Si-terminated CoSi2(111) with bcc Ta(110)", "note": "The clean CoSi2 parts more easily within itself, so this isn't where the joint would break, and its own atoms may also gain by staying on the other face.", "r²SCAN": -2.03, "PBEsol": -1.67, "RPBE": -1.76}, {"member": "coincidence interface of Si-terminated CoSi2(111) with Ti(0001)", "note": "A form at the interface that relaxed about 3.1 eV lower isn't counted, since in it the materials mixed. A form that counts at the interface moves three or more of the host's atoms by over 0.6 Å in this narrow cell, so its energy may depend on the coverage. In r²SCAN, at the interface, the cell without the guest is magnetic, which may be an artefact. In r²SCAN, PBEsol and RPBE, on the faces, the cell without the guest is magnetic, and the guest can change its moments. The clean CoSi2 parts more easily within itself, so this isn't where the joint would break, and its own atoms may also gain by staying on the other face.", "r²SCAN": -2.28, "PBEsol": -1.9, "RPBE": -1.95}], "agreement": {"margin": 0.05, "all methods": {"on_each_member's_sign": {"agree": 9, "disagree": 0}, "on_each_pair's_order": {"agree": 23, "disagree": 3, "too_close_to_tell": 2}}, "PBEsol against r²SCAN": {"on_each_member's_sign": {"agree": 8, "disagree": 0}, "on_each_pair's_order": {"agree": 23, "disagree": 3, "too_close_to_tell": 2}, "mean_difference": 0.194, "mean_absolute_difference_as_percent_of_the_mean_size": 13.8, "mean_absolute_difference_in_changes_between_members_as_percent_of_their_mean_size": 41.1}, "RPBE against r²SCAN": {"on_each_member's_sign": {"agree": 8, "disagree": 0}, "on_each_pair's_order": {"agree": 26, "disagree": 0, "too_close_to_tell": 2}, "mean_difference": 0.175, "mean_absolute_difference_as_percent_of_the_mean_size": 10.1, "mean_absolute_difference_in_changes_between_members_as_percent_of_their_mean_size": 27.2}}}, {"quantity": "change in the ideal work of separation, in eV for each guest, when the interface is parted into two free faces, with the guest on the face of the other material", "methods_and_checks": [{"for": ["coincidence interface of Si-terminated CoSi2(111) with two sheets of graphene"], "about": "r²SCAN+rVV10 relaxations, from a learned potential's search, with the other methods as single points on those structures, scaled to their own lattices. They're at 0 K, with one guest in a small periodic cell. A guest is kept to its named sort of site, in the bulk too, though it may prefer another. In our tests on 6 cases at interfaces, twice the area moved the lowest segregation energy by 0.04 eV on average (8% of the mean size, and at most 0.11 eV), and the change in the work of separation by 0.07 eV on average (8% of the mean size, and at most 0.18 eV). Harder searches on other potentials found a form over 0.05 eV lower, in the bulk or at the interface, in none of 20 random cases, and on the faces in 4 of 20. None of those tests had a compound wire or SiO2. This sort missed its lab check, of the sign of a guest's effect on adhesion. With the guest in the lowest form that counted on either face, r²SCAN (in some cases r²SCAN+rVV10) had the right sign in 12 of 13 cases where it lowers a measured adhesion, and in 6 of 11 where it raises one (3 of 11 before we found values on oxides' faces unsound, and stopped counting them). With the guest kept on the wire's face those were 9 of 13 and 9 of 11. Most of the measurements are loose, and a bare face can be far more reactive than a real one."}, {"for": ["coincidence interface of Si-terminated CoSi2(111) with Ta-terminated WC-type TaN(0001)", "coincidence interface of Si-terminated CoSi2(111) with bcc Ta(110)", "coincidence interface of Si-terminated CoSi2(111) with Ti(0001)"], "about": "r²SCAN relaxations, from a learned potential's search, with the other methods as single points on those structures, scaled to their own lattices. They're at 0 K, with one guest in a small periodic cell. A guest is kept to its named sort of site, in the bulk too, though it may prefer another. In our tests on 6 cases at interfaces, twice the area moved the lowest segregation energy by 0.04 eV on average (8% of the mean size, and at most 0.11 eV), and the change in the work of separation by 0.07 eV on average (8% of the mean size, and at most 0.18 eV). Harder searches on other potentials found a form over 0.05 eV lower, in the bulk or at the interface, in none of 20 random cases, and on the faces in 4 of 20. None of those tests had a compound wire or SiO2. This sort missed its lab check, of the sign of a guest's effect on adhesion. With the guest in the lowest form that counted on either face, r²SCAN (in some cases r²SCAN+rVV10) had the right sign in 12 of 13 cases where it lowers a measured adhesion, and in 6 of 11 where it raises one (3 of 11 before we found values on oxides' faces unsound, and stopped counting them). With the guest kept on the wire's face those were 9 of 13 and 9 of 11. Most of the measurements are loose, and a bare face can be far more reactive than a real one."}], "members": [{"member": "coincidence interface of Si-terminated CoSi2(111) with two sheets of graphene", "r²SCAN+rVV10": 4.04, "rev-vdW-DF2": 3.78, "RPBE+D4": 4.46}, {"member": "coincidence interface of Si-terminated CoSi2(111) with Ta-terminated WC-type TaN(0001)", "note": "The clean CoSi2 parts more easily within itself, so this isn't where the joint would break, and its own atoms may also gain by staying on the other face.", "r²SCAN": -4.27, "PBEsol": -3.62, "RPBE": -3.84}, {"member": "coincidence interface of Si-terminated CoSi2(111) with bcc Ta(110)", "note": "The clean CoSi2 parts more easily within itself, so this isn't where the joint would break, and its own atoms may also gain by staying on the other face.", "r²SCAN": -3.95, "PBEsol": -3.26, "RPBE": -3.47}, {"member": "coincidence interface of Si-terminated CoSi2(111) with Ti(0001)", "note": "A form at the interface that relaxed about 3.1 eV lower isn't counted, since in it the materials mixed. A form that counts at the interface moves three or more of the host's atoms by over 0.6 Å in this narrow cell, so its energy may depend on the coverage. In r²SCAN, at the interface, the cell without the guest is magnetic, which may be an artefact. In r²SCAN, PBEsol and RPBE, on the faces, the cell without the guest is magnetic, and the guest can change its moments. The clean CoSi2 parts more easily within itself, so this isn't where the joint would break, and its own atoms may also gain by staying on the other face.", "r²SCAN": -4.11, "PBEsol": -3.6, "RPBE": -3.64}], "agreement": {"margin": 0.05, "all methods": {"on_each_member's_sign": {"agree": 4, "disagree": 0}, "on_each_pair's_order": {"agree": 2, "disagree": 0, "too_close_to_tell": 1}}, "PBEsol against r²SCAN": {"on_each_member's_sign": {"agree": 3, "disagree": 0}, "on_each_pair's_order": {"agree": 2, "disagree": 0, "too_close_to_tell": 1}, "mean_difference": 0.617, "mean_absolute_difference_as_percent_of_the_mean_size": 15.0, "mean_absolute_difference_in_changes_between_members_as_percent_of_their_mean_size": 56.3}, "RPBE against r²SCAN": {"on_each_member's_sign": {"agree": 3, "disagree": 0}, "on_each_pair's_order": {"agree": 3, "disagree": 0}, "mean_difference": 0.46, "mean_absolute_difference_as_percent_of_the_mean_size": 11.2, "mean_absolute_difference_in_changes_between_members_as_percent_of_their_mean_size": 15.6}}}]}